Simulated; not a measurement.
{"series": "Capture at the levels of F_O–Ta_Hf in Hf₀.₅Zr₀.₅O₂ in hafnia's polar orthorhombic form, with Hf and Zr in alternate (001) planes", "what_changes": "the charge", "about": "These values are gathered from the members' own records, and the series may have further members that aren't given here. A pair of members is compared in the methods that have both. The methods disagree on it if two put it in opposite orders, each by more than any stated margin, and it's otherwise too close to tell if one is within that margin. Signs are counted likewise. A percentage is null where the mean size is within the margin. Agreement between methods doesn't show that they're right.", "quantities": [{"quantity": "the level above the valence band, in eV", "methods_and_checks": ["DFT, in supercells of 120 to 224 sites, with the screened hybrid HSE06, r²SCAN with 1/ε∞ of exact exchange (DD-r²SCAN), the middle-range hybrid HISS and plain r²SCAN. Each has its own band edges and its own curves, along the line between the two charges' minima. A small v is a vacancy. HSE06's levels passed their lab check, missing 55 measured ones, mostly in Si, Ge and GaN, by 0.13 eV on average (10% of the gap), while HISS's and r²SCAN's failed it. HSE06's differences within a host missed by 0.14 eV, nearly their own mean size, its only three in oxides were about 0.4 eV too shallow, and no gate oxide or silicon nitride was checked."], "members": [{"member": "(+2/+1)", "note": "It lies on site 2 of O's 4 kinds (2 Hf and 1 Zr at a mean 2.11 Å in the crystal). Its own record has further notes.", "HSE06": 4.48, "DD-r²SCAN": 4.79, "HISS": 4.96, "r²SCAN": 3.74}, {"member": "(+1/0)", "note": "It lies on site 2 of O's 4 kinds (2 Hf and 1 Zr at a mean 2.11 Å in the crystal). 0 is never the stable charge. Its own record has further notes.", "HSE06": 4.92, "DD-r²SCAN": 5.39, "HISS": 5.76, "r²SCAN": 4.1}, {"member": "(-1/-2)", "note": "It lies on site 3 of O's 4 kinds (2 Hf and 2 Zr at a mean 2.19 Å in the crystal). -1 is never the stable charge.", "HSE06": 4.83, "DD-r²SCAN": 5.29, "HISS": 5.61, "r²SCAN": 4.02}, {"member": "(-2/-3)", "note": "It lies on site 3 of O's 4 kinds (2 Hf and 2 Zr at a mean 2.19 Å in the crystal). -3 is never the stable charge. Its own record has further notes. It's outside the gap in r²SCAN.", "HSE06": 5.46, "DD-r²SCAN": 5.83, "HISS": 6.18, "r²SCAN": 4.58}], "agreement": {"margin": 0.03, "all methods": {"on_each_member's_sign": {"agree": 4, "disagree": 0}, "on_each_pair's_order": {"agree": 6, "disagree": 0}}, "DD-r²SCAN against HSE06": {"on_each_member's_sign": {"agree": 4, "disagree": 0}, "on_each_pair's_order": {"agree": 6, "disagree": 0}, "mean_difference": 0.402, "mean_absolute_difference_as_percent_of_the_mean_size": 8.2, "mean_absolute_difference_in_changes_between_members_as_percent_of_their_mean_size": 18.8}, "HISS against HSE06": {"on_each_member's_sign": {"agree": 4, "disagree": 0}, "on_each_pair's_order": {"agree": 6, "disagree": 0}, "mean_difference": 0.705, "mean_absolute_difference_as_percent_of_the_mean_size": 14.3, "mean_absolute_difference_in_changes_between_members_as_percent_of_their_mean_size": 37.6}, "r²SCAN against HSE06": {"on_each_member's_sign": {"agree": 4, "disagree": 0}, "on_each_pair's_order": {"agree": 6, "disagree": 0}, "mean_difference": -0.813, "mean_absolute_difference_as_percent_of_the_mean_size": 16.5, "mean_absolute_difference_in_changes_between_members_as_percent_of_their_mean_size": 14.2}}}, {"quantity": "the mean of the two charges' relaxation energies, in eV", "methods_and_checks": ["DFT, in supercells of 120 to 224 sites, with the screened hybrid HSE06, r²SCAN with 1/ε∞ of exact exchange (DD-r²SCAN), the middle-range hybrid HISS and plain r²SCAN. Each has its own band edges and its own curves, along the line between the two charges' minima. A small v is a vacancy. These missed their lab check: 20 in HSE06, mostly in GaN, were too large by 0.17 eV on average (53% of their mean), as an offset and not a factor, though changes within a host were good to 28%."], "members": [{"member": "(+2/+1)", "note": "It lies on site 2 of O's 4 kinds (2 Hf and 1 Zr at a mean 2.11 Å in the crystal). Its own record has further notes. r²SCAN's rests on an extended curve.", "HSE06": 0.97, "DD-r²SCAN": 1.03, "HISS": 1.08, "r²SCAN": 0.83}, {"member": "(+1/0)", "note": "It lies on site 2 of O's 4 kinds (2 Hf and 1 Zr at a mean 2.11 Å in the crystal). 0 is never the stable charge. Its own record has further notes.", "HSE06": 1.25, "DD-r²SCAN": 1.35, "HISS": 1.4, "r²SCAN": 1.05}, {"member": "(-1/-2)", "note": "It lies on site 3 of O's 4 kinds (2 Hf and 2 Zr at a mean 2.19 Å in the crystal). -1 is never the stable charge. r²SCAN's rests on an extended curve.", "HSE06": 1.05, "DD-r²SCAN": 1.09, "HISS": 1.18, "r²SCAN": 0.94}, {"member": "(-2/-3)", "note": "It lies on site 3 of O's 4 kinds (2 Hf and 2 Zr at a mean 2.19 Å in the crystal). -3 is never the stable charge. Its own record has further notes. HSE06's, DD-r²SCAN's, HISS's and r²SCAN's rest on an extended curve.", "HSE06": 0.77, "DD-r²SCAN": 0.8, "HISS": 0.87}]}, {"quantity": "the classical barrier to capturing an electron, in eV, where the level is in the gap and the curves give one under 2.5", "methods_and_checks": ["DFT, in supercells of 120 to 224 sites, with the screened hybrid HSE06, r²SCAN with 1/ε∞ of exact exchange (DD-r²SCAN), the middle-range hybrid HISS and plain r²SCAN. Each has its own band edges and its own curves, along the line between the two charges' minima. A small v is a vacancy. These missed their lab check: half of 16 in HSE06 were 0.12 to 2.3 eV where the measured activation energy is under 0.09, so a high one doesn't show that the real capture is slow."], "members": [{"member": "(+2/+1)", "note": "It lies on site 2 of O's 4 kinds (2 Hf and 1 Zr at a mean 2.11 Å in the crystal). Its own record has further notes. HSE06's, DD-r²SCAN's, HISS's and r²SCAN's rest on an extended curve.", "HSE06": 0.01, "DD-r²SCAN": 0.09, "HISS": 0.05, "r²SCAN": 0.0}, {"member": "(+1/0)", "note": "It lies on site 2 of O's 4 kinds (2 Hf and 1 Zr at a mean 2.11 Å in the crystal). 0 is never the stable charge. Its own record has further notes.", "DD-r²SCAN": 0.04}, {"member": "(-1/-2)", "note": "It lies on site 3 of O's 4 kinds (2 Hf and 2 Zr at a mean 2.19 Å in the crystal). -1 is never the stable charge.", "HSE06": 0.02, "DD-r²SCAN": 0.0, "HISS": 0.03, "r²SCAN": 0.08}, {"member": "(-2/-3)", "note": "It lies on site 3 of O's 4 kinds (2 Hf and 2 Zr at a mean 2.19 Å in the crystal). -3 is never the stable charge. Its own record has further notes. HSE06's and DD-r²SCAN's rest on an extended curve.", "DD-r²SCAN": 0.03}]}]}